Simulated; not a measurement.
{"formula": "V4C", "space_group": "I4_1/amd", "property": "relaxed structure and formation energy", "method": {"name": "r²SCAN", "program": "dft", "known_error": "On alloys and other crystals with few anions or none in our tests, it missed measured formation enthalpies by 0.05 eV per atom and volumes by 1.5% on average. Its competing phases and elements may have used one too. Put on one zero, their energies agreed within 0.13 meV per atom in nine of ten, but about one magnetic run in fifty ended in another state."}, "notes": ["A learned potential took the relaxation's first steps, and DFT finished it. No distortion of lower symmetry was looked for, except any that an order of spins or orbitals brings, so the crystal may be unstable against one.", "The hull is built from a list of measured and predicted phases of these elements, in the same method. Most of those were relaxed by a learned potential and then loosely by DFT, which in a few left the potential's cell as it was.", "In our tests the cohesive energies of 22 transition metals missed by 0.4 eV per atom on average, and a compound carries its elements' errors in proportion.", "The states at the Fermi level are averaged over about 0.1 eV.", "The formation energy is relative to bcc V and graphite.", "Our list of phases has no other structure of this formula, so none was compared."], "structure": {"origin_choice": 2, "cell": {"a": 6.557, "c": 5.483}, "sites": [["V", "16h", 0, 0.0512, 0.2119], ["C", "4a", 0, 0.75, 0.125]], "relaxed_in": "r²SCAN", "before_relaxation": {"source": "a calculated one from the Alexandria database", "space_group": "I4_1/amd", "origin_choice": 2, "cell": {"a": 6.595, "c": 5.515}, "sites": [["V", "16h", 0, 0.0512, 0.2127], ["C", "4a", 0, 0.75, 0.125]]}}, "values": {"formation_energy_eV_per_atom": -0.248, "energy_above_hull_meV_per_atom": 95, "cohesive_energy_eV_per_atom": 5.51, "band_gap_eV": 0.0, "states_at_fermi_level_per_eV_per_atom": 0.51, "unenhanced_sommerfeld_coefficient_mJ_per_K2_per_mol_of_atoms": 1.21, "density_g_per_cm3": 6.08, "volume_Å3_per_atom": 11.79, "magnetic_order": "none", "dimensions_of_bonding": 3, "is_polar": false, "nearest_neighbours_Å": {"V–C": 2.03}, "neighbours": {"V": "2 C at 2.03 and 2.26 Å and 13 V at 2.42 to 3.31 Å", "C": "8 V (4 at 2.03 and 4 at 2.26 Å) [distorted CV₈ triangular dodecahedron]"}, "lowest_mixture_of_other_formulas": [{"formula": "V2C", "space_group": "Pnma", "share_of_atoms": 0.6, "formation_energy_eV_per_atom": -0.572, "structure_is_by_analogy": true}, {"formula": "V", "share_of_atoms": 0.4}], "energy_above_that_mixture_meV_per_atom": 95}, "notes_on_the_results": {"notes": ["The V₂C in the mixture lies 9 meV per atom below a measured form, which is in space group Pbcn (COD 1533881).", "No lower state came from starting with parallel or opposed spins."]}, "run_times": {"relaxation_and_ground_state": ["The learned potential PET-OMat, first guess at the structure, which DFT may not use (10 atoms): 9 s on 4 vCPUs (AMD EPYC).", "r²SCAN single point, 10 runs (10 atoms): from 4 s (256 k-points, light settings) to 24 s (256 k-points, spin-polarised, light settings) on 4 vCPUs, summing to 1.7 min.", "r²SCAN relaxation (10 atoms, 7×7×7 k-mesh, 7 steps): 11 s on 4 vCPUs (AMD EPYC).", "r²SCAN single point with band energies (10 atoms, 360 k-points, bands at 163 k-points): 19 s on 4 vCPUs (Intel Xeon Platinum 8488C).", "Together these used 9.3 vCPU-minutes."]}}